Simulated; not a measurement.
{"formula": "CsMg2Zn2P3", "space_group": "Pmmm", "property": "elastic stiffness", "method": {"name": "r²SCAN, from the stresses under strains of about 1% with the atoms relaxed, at 0 K", "program": "dft", "known_error": "In our tests of r²SCAN on semiconductors and insulators without moments, the bulk modulus was typically 6% from the measured one (167 crystals), and the shear modulus 4%, mostly too high (57)."}, "notes": ["The constants are the independent ones, in Voigt's notation, with x along a and y in the plane of a and b.", "The first three moduli are a polycrystal's, as Hill's means of Reuss's and Voigt's bounds, and they give the sound speeds and the Debye temperature. The hydrostatic bulk modulus is a single crystal's, in the limit of zero pressure. The minimum conductivity is Cahill's estimate of what vibrations alone would carry in the same solid fully disordered, at high temperature, and isn't the crystal's.", "An elastically stable crystal can still have unstable vibrations.", "The remaining notes are on the crystal's structure and ground state.", "The gap in r²SCAN is typically 20 to 30% too narrow, by our tests."], "structure": {"cell": {"a": 4.092, "b": 4.32, "c": 10.518}, "sites": [["Cs", "1a", 0, 0, 0], ["Mg", "2s", 0.5, 0, 0.3483], ["Zn", "2r", 0, 0.5, 0.345], ["P", "1c", 0, 0, 0.5], ["P", "2t", 0.5, 0.5, 0.2266]], "relaxed_in": "r²SCAN", "starting_structure": "a calculated one from the Open Quantum Materials Database"}, "values": {"bulk_modulus_GPa": 37.5, "shear_modulus_GPa": 25.2, "young_modulus_GPa": 61.7, "poisson_ratio": 0.23, "elastically_stable": true, "elastic_constants_GPa": {"C11": 121, "C12": 14.1, "C13": 14.8, "C22": 86.9, "C23": 16.4, "C33": 54.3, "C44": 13.6, "C55": 19.2, "C66": 32.5}, "density_g_per_cm3": 3.62, "hydrostatic_bulk_modulus_GPa": 35.8, "bulk_modulus_bounds_GPa": [35.8, 39.2], "shear_modulus_bounds_GPa": [22.8, 27.5], "universal_anisotropy_index": 1.1, "bulk_over_shear_modulus": 1.49, "young_moduli_along_x_y_z_GPa": [116, 81.2, 50.0], "linear_compressibilities_along_x_y_z_per_TPa": [5.56, 7.86, 14.5], "longitudinal_sound_speed_km_per_s": 4.43, "transverse_sound_speed_km_per_s": 2.64, "mean_sound_speed_km_per_s": 2.92, "debye_temperature_K": 305, "minimum_lattice_thermal_conductivity_W_per_m_K": 0.66}, "ground_state": {"method": "r²SCAN", "program": "dft", "energy_above_hull_meV_per_atom": 0, "magnetic_order": "none"}, "run_times": {"this_property": ["r²SCAN relaxation in a fixed cell for the elastic constants, 6 runs (8 atoms, 100 k-points): from 9 s to 24 s (both of those: 4 steps) on 16 vCPUs (Intel Xeon), summing to 87 s.", "r²SCAN relaxation in a fixed cell for the elastic constants (8 atoms, 100 k-points, 3 steps): 13 s on 4 vCPUs (Intel Xeon).", "Together these used 24 vCPU-minutes."]}}